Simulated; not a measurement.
{"series": "Responses to fields and strains: AlN with 4 Sr on cation sites and 4 X on cation sites, in a cell of 48 formula units, stress-free", "what_changes": "the element X", "about": "These values are gathered from the members' own records, and the series may have further members that aren't given here. A pair of members is compared in the methods that have both. The methods disagree on it if two put it in opposite orders, each by more than any stated margin, and it's otherwise too close to tell if one is within that margin. Signs are counted likewise. A percentage is null where the mean size is within the margin. Agreement between methods doesn't show that they're right.", "quantities": [{"quantity": "the wurtzite phase's static permittivity along c", "methods_and_checks": ["DFT, for one domain at 0 K, from structures that the learned potential PET-MAD proposed. Each functional has its own relaxations. Against measurements, the static permittivity of stress-free cells in r²SCAN+rVV10 had errors of −35 to +15% (9 values) in AlN and its alloys."], "members": [{"member": "Ti", "r²SCAN+rVV10": 12.02, "r²SCAN": 12.09, "PBEsol": 12.88, "LDA": 12.59, "HSE06": 11.95}, {"member": "Zr", "r²SCAN+rVV10": 11.77, "r²SCAN": 11.85, "PBEsol": 12.57, "LDA": 12.27, "HSE06": 11.73}, {"member": "Hf", "r²SCAN+rVV10": 11.47, "r²SCAN": 11.54, "PBEsol": 12.24, "LDA": 11.95, "HSE06": 11.44}, {"member": "Si", "r²SCAN+rVV10": 10.84, "r²SCAN": 10.96, "PBEsol": 11.45, "LDA": 11.18, "HSE06": 10.77}, {"member": "Ge", "r²SCAN+rVV10": 11.15, "r²SCAN": 11.24, "PBEsol": 11.79, "LDA": 11.5, "HSE06": 11.0}, {"member": "Sn", "r²SCAN+rVV10": 11.02, "r²SCAN": 11.1, "PBEsol": 11.73, "LDA": 11.42, "HSE06": 10.94}], "agreement": {"margin": 0.05, "all methods": {"on_each_member's_sign": {"agree": 6, "disagree": 0}, "on_each_pair's_order": {"agree": 15, "disagree": 0}}, "r²SCAN against r²SCAN+rVV10": {"on_each_member's_sign": {"agree": 6, "disagree": 0}, "on_each_pair's_order": {"agree": 15, "disagree": 0}, "mean_difference": 0.085, "mean_absolute_difference_as_percent_of_the_mean_size": 0.7, "mean_absolute_difference_in_changes_between_members_as_percent_of_their_mean_size": 3.7}, "PBEsol against r²SCAN+rVV10": {"on_each_member's_sign": {"agree": 6, "disagree": 0}, "on_each_pair's_order": {"agree": 15, "disagree": 0}, "mean_difference": 0.732, "mean_absolute_difference_as_percent_of_the_mean_size": 6.4, "mean_absolute_difference_in_changes_between_members_as_percent_of_their_mean_size": 21.1}, "LDA against r²SCAN+rVV10": {"on_each_member's_sign": {"agree": 6, "disagree": 0}, "on_each_pair's_order": {"agree": 15, "disagree": 0}, "mean_difference": 0.44, "mean_absolute_difference_as_percent_of_the_mean_size": 3.9, "mean_absolute_difference_in_changes_between_members_as_percent_of_their_mean_size": 19.8}, "HSE06 against r²SCAN+rVV10": {"on_each_member's_sign": {"agree": 6, "disagree": 0}, "on_each_pair's_order": {"agree": 15, "disagree": 0}, "mean_difference": -0.0733, "mean_absolute_difference_as_percent_of_the_mean_size": 0.6, "mean_absolute_difference_in_changes_between_members_as_percent_of_their_mean_size": 8.5}}}, {"quantity": "the wurtzite phase's e33, in C/m²", "methods_and_checks": ["DFT, for one domain at 0 K, from structures that the learned potential PET-MAD proposed. Each functional has its own relaxations. Against measurements, the constants e of stress-free cells in r²SCAN+rVV10 had errors of −13 to +24% (14 values) in AlN and its alloys."], "members": [{"member": "Ti", "r²SCAN+rVV10": 1.49, "r²SCAN": 1.43, "PBEsol": 1.6, "LDA": 1.68, "HSE06": 1.48}, {"member": "Zr", "r²SCAN+rVV10": 1.48, "r²SCAN": 1.42, "PBEsol": 1.59, "LDA": 1.67, "HSE06": 1.49}, {"member": "Hf", "r²SCAN+rVV10": 1.48, "r²SCAN": 1.43, "PBEsol": 1.59, "LDA": 1.66, "HSE06": 1.49}, {"member": "Si", "r²SCAN+rVV10": 1.26, "r²SCAN": 1.21, "PBEsol": 1.35, "LDA": 1.42, "HSE06": 1.27}, {"member": "Ge", "r²SCAN+rVV10": 1.32, "r²SCAN": 1.28, "PBEsol": 1.39, "LDA": 1.46, "HSE06": 1.32}, {"member": "Sn", "r²SCAN+rVV10": 1.32, "r²SCAN": 1.26, "PBEsol": 1.39, "LDA": 1.46, "HSE06": 1.31}], "agreement": {"margin": 0.015, "all methods": {"on_each_member's_sign": {"agree": 6, "disagree": 0}, "on_each_pair's_order": {"agree": 11, "disagree": 0, "too_close_to_tell": 4}}, "r²SCAN against r²SCAN+rVV10": {"on_each_member's_sign": {"agree": 6, "disagree": 0}, "on_each_pair's_order": {"agree": 11, "disagree": 0, "too_close_to_tell": 4}, "mean_difference": -0.0533, "mean_absolute_difference_as_percent_of_the_mean_size": 3.8, "mean_absolute_difference_in_changes_between_members_as_percent_of_their_mean_size": 7.8}, "PBEsol against r²SCAN+rVV10": {"on_each_member's_sign": {"agree": 6, "disagree": 0}, "on_each_pair's_order": {"agree": 11, "disagree": 0, "too_close_to_tell": 4}, "mean_difference": 0.0933, "mean_absolute_difference_as_percent_of_the_mean_size": 6.7, "mean_absolute_difference_in_changes_between_members_as_percent_of_their_mean_size": 19.0}, "LDA against r²SCAN+rVV10": {"on_each_member's_sign": {"agree": 6, "disagree": 0}, "on_each_pair's_order": {"agree": 11, "disagree": 0, "too_close_to_tell": 4}, "mean_difference": 0.167, "mean_absolute_difference_as_percent_of_the_mean_size": 12.0, "mean_absolute_difference_in_changes_between_members_as_percent_of_their_mean_size": 23.5}, "HSE06 against r²SCAN+rVV10": {"on_each_member's_sign": {"agree": 6, "disagree": 0}, "on_each_pair's_order": {"agree": 11, "disagree": 0, "too_close_to_tell": 4}, "mean_difference": 0.00167, "mean_absolute_difference_as_percent_of_the_mean_size": 0.6, "mean_absolute_difference_in_changes_between_members_as_percent_of_their_mean_size": 9.5}}}, {"quantity": "the wurtzite phase's d33 with its plane clamped, in pm/V", "methods_and_checks": ["DFT, for one domain at 0 K, from structures that the learned potential PET-MAD proposed. Each functional has its own relaxations. Against measurements, the constants d of stress-free cells in r²SCAN+rVV10 had errors of −22 to +28% (9 values) in AlN and its alloys."], "members": [{"member": "Ti", "r²SCAN+rVV10": 4.94, "r²SCAN": 4.76, "PBEsol": 5.78, "LDA": 5.8, "HSE06": 4.95}, {"member": "Zr", "r²SCAN+rVV10": 5.02, "r²SCAN": 4.83, "PBEsol": 5.87, "LDA": 5.88, "HSE06": 5.11}, {"member": "Hf", "r²SCAN+rVV10": 5.01, "r²SCAN": 4.83, "PBEsol": 5.83, "LDA": 5.82, "HSE06": 5.1}, {"member": "Si", "r²SCAN+rVV10": 3.71, "r²SCAN": 3.6, "PBEsol": 4.31, "LDA": 4.3, "HSE06": 3.79}, {"member": "Ge", "r²SCAN+rVV10": 3.98, "r²SCAN": 3.87, "PBEsol": 4.54, "LDA": 4.51, "HSE06": 4.0}, {"member": "Sn", "r²SCAN+rVV10": 4.2, "r²SCAN": 4.03, "PBEsol": 4.75, "LDA": 4.76, "HSE06": 4.19}], "agreement": {"margin": 0.05, "all methods": {"on_each_member's_sign": {"agree": 6, "disagree": 0}, "on_each_pair's_order": {"agree": 13, "disagree": 0, "too_close_to_tell": 2}}, "r²SCAN against r²SCAN+rVV10": {"on_each_member's_sign": {"agree": 6, "disagree": 0}, "on_each_pair's_order": {"agree": 14, "disagree": 0, "too_close_to_tell": 1}, "mean_difference": -0.157, "mean_absolute_difference_as_percent_of_the_mean_size": 3.5, "mean_absolute_difference_in_changes_between_members_as_percent_of_their_mean_size": 6.0}, "PBEsol against r²SCAN+rVV10": {"on_each_member's_sign": {"agree": 6, "disagree": 0}, "on_each_pair's_order": {"agree": 13, "disagree": 0, "too_close_to_tell": 2}, "mean_difference": 0.703, "mean_absolute_difference_as_percent_of_the_mean_size": 15.7, "mean_absolute_difference_in_changes_between_members_as_percent_of_their_mean_size": 24.7}, "LDA against r²SCAN+rVV10": {"on_each_member's_sign": {"agree": 6, "disagree": 0}, "on_each_pair's_order": {"agree": 13, "disagree": 0, "too_close_to_tell": 2}, "mean_difference": 0.702, "mean_absolute_difference_as_percent_of_the_mean_size": 15.7, "mean_absolute_difference_in_changes_between_members_as_percent_of_their_mean_size": 26.7}, "HSE06 against r²SCAN+rVV10": {"on_each_member's_sign": {"agree": 6, "disagree": 0}, "on_each_pair's_order": {"agree": 14, "disagree": 0, "too_close_to_tell": 1}, "mean_difference": 0.0467, "mean_absolute_difference_as_percent_of_the_mean_size": 1.1, "mean_absolute_difference_in_changes_between_members_as_percent_of_their_mean_size": 7.7}}}, {"quantity": "the wurtzite phase's thickness coupling kt², in %", "methods_and_checks": ["DFT, for one domain at 0 K, from structures that the learned potential PET-MAD proposed. Each functional has its own relaxations. Against measurements, the coupling of stress-free cells in r²SCAN+rVV10 had errors of −4 to +94% (7 values) in AlN and its alloys."], "members": [{"member": "Ti", "r²SCAN+rVV10": 6.5, "r²SCAN": 6.0, "PBEsol": 7.5, "LDA": 8.0, "HSE06": 6.5}, {"member": "Zr", "r²SCAN+rVV10": 6.7, "r²SCAN": 6.1, "PBEsol": 7.7, "LDA": 8.3, "HSE06": 6.8}, {"member": "Hf", "r²SCAN+rVV10": 6.8, "r²SCAN": 6.3, "PBEsol": 7.9, "LDA": 8.3, "HSE06": 7.0}, {"member": "Si", "r²SCAN+rVV10": 4.6, "r²SCAN": 4.3, "PBEsol": 5.4, "LDA": 5.8, "HSE06": 4.8}, {"member": "Ge", "r²SCAN+rVV10": 5.1, "r²SCAN": 4.7, "PBEsol": 5.7, "LDA": 6.1, "HSE06": 5.1}, {"member": "Sn", "r²SCAN+rVV10": 5.4, "r²SCAN": 4.9, "PBEsol": 6.0, "LDA": 6.4, "HSE06": 5.4}], "agreement": {"margin": 0.15, "all methods": {"on_each_member's_sign": {"agree": 6, "disagree": 0}, "on_each_pair's_order": {"agree": 13, "disagree": 0, "too_close_to_tell": 2}}, "r²SCAN against r²SCAN+rVV10": {"on_each_member's_sign": {"agree": 6, "disagree": 0}, "on_each_pair's_order": {"agree": 13, "disagree": 0, "too_close_to_tell": 2}, "mean_difference": -0.467, "mean_absolute_difference_as_percent_of_the_mean_size": 8.0, "mean_absolute_difference_in_changes_between_members_as_percent_of_their_mean_size": 10.7}, "PBEsol against r²SCAN+rVV10": {"on_each_member's_sign": {"agree": 6, "disagree": 0}, "on_each_pair's_order": {"agree": 14, "disagree": 0, "too_close_to_tell": 1}, "mean_difference": 0.85, "mean_absolute_difference_as_percent_of_the_mean_size": 14.5, "mean_absolute_difference_in_changes_between_members_as_percent_of_their_mean_size": 23.1}, "LDA against r²SCAN+rVV10": {"on_each_member's_sign": {"agree": 6, "disagree": 0}, "on_each_pair's_order": {"agree": 14, "disagree": 0, "too_close_to_tell": 1}, "mean_difference": 1.3, "mean_absolute_difference_as_percent_of_the_mean_size": 22.2, "mean_absolute_difference_in_changes_between_members_as_percent_of_their_mean_size": 28.4}, "HSE06 against r²SCAN+rVV10": {"on_each_member's_sign": {"agree": 6, "disagree": 0}, "on_each_pair's_order": {"agree": 14, "disagree": 0, "too_close_to_tell": 1}, "mean_difference": 0.0833, "mean_absolute_difference_as_percent_of_the_mean_size": 1.4, "mean_absolute_difference_in_changes_between_members_as_percent_of_their_mean_size": 10.1}}}, {"quantity": "the wurtzite phase's C33, in GPa", "methods_and_checks": ["DFT, for one domain at 0 K, from structures that the learned potential PET-MAD proposed. Each functional has its own relaxations. Against measurements, the stiffness of stress-free cells in r²SCAN+rVV10 had errors of −16 to +14% (19 values) in AlN and its alloys."], "members": [{"member": "Ti", "r²SCAN+rVV10": 301.0, "r²SCAN": 301.0, "PBEsol": 277.0, "LDA": 289.0, "HSE06": 300.0}, {"member": "Zr", "r²SCAN+rVV10": 295.0, "r²SCAN": 295.0, "PBEsol": 271.0, "LDA": 283.0, "HSE06": 292.0}, {"member": "Hf", "r²SCAN+rVV10": 296.0, "r²SCAN": 296.0, "PBEsol": 272.0, "LDA": 285.0, "HSE06": 293.0}, {"member": "Si", "r²SCAN+rVV10": 339.0, "r²SCAN": 336.0, "PBEsol": 313.0, "LDA": 329.0, "HSE06": 336.0}, {"member": "Ge", "r²SCAN+rVV10": 331.0, "r²SCAN": 329.0, "PBEsol": 307.0, "LDA": 323.0, "HSE06": 329.0}, {"member": "Sn", "r²SCAN+rVV10": 315.0, "r²SCAN": 314.0, "PBEsol": 292.0, "LDA": 307.0, "HSE06": 314.0}], "agreement": {"margin": 1.5, "all methods": {"on_each_member's_sign": {"agree": 6, "disagree": 0}, "on_each_pair's_order": {"agree": 14, "disagree": 0, "too_close_to_tell": 1}}, "r²SCAN against r²SCAN+rVV10": {"on_each_member's_sign": {"agree": 6, "disagree": 0}, "on_each_pair's_order": {"agree": 14, "disagree": 0, "too_close_to_tell": 1}, "mean_difference": -1.0, "mean_absolute_difference_as_percent_of_the_mean_size": 0.3, "mean_absolute_difference_in_changes_between_members_as_percent_of_their_mean_size": 6.5}, "PBEsol against r²SCAN+rVV10": {"on_each_member's_sign": {"agree": 6, "disagree": 0}, "on_each_pair's_order": {"agree": 14, "disagree": 0, "too_close_to_tell": 1}, "mean_difference": -24.2, "mean_absolute_difference_as_percent_of_the_mean_size": 7.7, "mean_absolute_difference_in_changes_between_members_as_percent_of_their_mean_size": 4.4}, "LDA against r²SCAN+rVV10": {"on_each_member's_sign": {"agree": 6, "disagree": 0}, "on_each_pair's_order": {"agree": 14, "disagree": 0, "too_close_to_tell": 1}, "mean_difference": -10.2, "mean_absolute_difference_as_percent_of_the_mean_size": 3.2, "mean_absolute_difference_in_changes_between_members_as_percent_of_their_mean_size": 9.7}, "HSE06 against r²SCAN+rVV10": {"on_each_member's_sign": {"agree": 6, "disagree": 0}, "on_each_pair's_order": {"agree": 14, "disagree": 0, "too_close_to_tell": 1}, "mean_difference": -2.17, "mean_absolute_difference_as_percent_of_the_mean_size": 0.7, "mean_absolute_difference_in_changes_between_members_as_percent_of_their_mean_size": 5.0}}}]}